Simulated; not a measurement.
{"formula": "V2AlC", "space_group": "P6_3/mmc", "property": "relaxed structure and ground state", "method": {"name": "BLYP", "program": "dft", "in_general": "The crystal is relaxed with density functional theory in a plane-wave PAW code, using BLYP, a GGA functional, with spin. DFT starts from a learned potential's guess (PET-MAD or PET-OMat) where that lies near the starting structure, and from the starting structure too where the guess goes far. A few collinear magnetic orders are tried wherever a moment survives, and the relaxation keeps the starting symmetry unless such an order lowers it. All this is at 0 K, for perfectly ordered crystals, without zero-point energy, spin–orbit coupling, a Hubbard U or long-range dispersion forces."}, "structure": {"cell": {"a": 2.951, "c": 13.175}, "sites": [["V", "4f", "1/3", "2/3", 0.5853], ["Al", "2c", "1/3", "2/3", 0.25], ["C", "2a", 0, 0, 0]], "relaxed_in": "BLYP", "starting_structure": "a calculated one from the Materials Project", "before_relaxation": {"space_group": "P6_3/mmc", "cell": {"a": 2.888, "c": 13.105}, "sites": [["V", "4f", "1/3", "2/3", 0.5864], ["Al", "2c", "1/3", "2/3", 0.25], ["C", "2a", 0, 0, 0]]}}, "values": {"volume_Å3_per_atom": 12.42, "density_g_per_cm3": 4.71, "formation_energy_eV_per_atom": -0.481, "band_gap_eV": 0.0, "magnetic_order": "none"}, "notes_on_the_results": {"notes": ["Relaxed V₂AlC: space group P6_3/mmc, 8 atoms in the primitive cell, 12.42 Å³ per atom, 4.71 g/cm³", "Neighbours: V has 3 C at 2.04 Å, 3 Al at 2.76 Å and 9 V (3 at 2.82 and 6 at 2.95 Å). Al has 6 V at 2.76 Å and 6 Al at 2.95 Å [anticuboctahedron]. C has 6 V at 2.04 Å [CV₆ octahedron].", "Formation energy: −0.481 eV per atom, from bcc V (space group Im-3m), fcc Al (space group Fm-3m) and graphite (space group P6_3/mmc).", "Magnetism: no moments. No lower state came from starting with parallel or opposed spins.", "Band gap (BLYP): none, so it is a metal. The density of states at the Fermi level, averaged over about 0.1 eV, is 0.65 per eV per atom."]}, "run_times": {"this_calculation": ["BLYP single point, 11 runs: from 6 s (8 atoms, 432 k-points, light settings) to 18 s (16 atoms, 216 k-points, spin-polarised, light settings) on 4 vCPUs (Intel Xeon), summing to 1.8 min.", "BLYP relaxation (8 atoms, 507 k-points, 6 steps): 12 s on 4 vCPUs (Intel Xeon).", "BLYP single point with band energies (8 atoms, 507 k-points, bands at 174 k-points): 9 s on 4 vCPUs (Intel Xeon).", "Together these used 8.5 vCPU-minutes."]}}